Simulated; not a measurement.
{"material": "monolayer HfS₂ on Ta(111)", "family": "contacts to monolayer semiconductors", "design": {"channel": "HfS2", "contact": "Ta", "face": "(111)"}, "system": "monolayer HfS₂ on Ta(111)", "channel": "HfS₂", "contact": "Ta", "contact_structure": "bcc", "contact_face": "(111)", "method": "One unstrained sheet on a slab of the contact, relaxed in r²SCAN+rVV10 by our DFT code, with 0.1 eV of Gaussian smearing, from a structure that the learned potential PET-MAD had chosen and relaxed. The free sheet's HSE06 band edges, with spin–orbit shifts from r²SCAN in VASP, are placed by the electrostatic potential at the sheet's innermost atoms. The values are the cells' weighted mean.", "check_against_measurements": {"summary": "Against published spectra of 18 monolayers on clean conductors (such as those of Bruix et al.), hole barriers were 0.20 eV off (root mean square, and 0.64 at worst), and the change from one channel to another 0.13 eV off, while three monolayer transistors' electron barriers (Xing et al. and Liu et al.) were 0.16 to 0.63 eV under the calculated ones. The change from one contact to another is much less sure: in those spectra it was 0.23 eV off, no better than predicting no change (0.20), and in devices, mostly of thicker flakes that were calculated as one sheet, it was 0.34 eV off against 0.42, a gain that rests on one laboratory's series, with only 5 of 14 large calculated changes measured at half their size or more. One more measured contact gave no result, as its relaxation didn't settle. A later comparison, with one spectrum each of MoSSe, WSSe, PtTe₂, phosphorene, arsenene and PbI₂ (such as that of Sakano et al.), was worse: their hole barriers were 0.38 eV off (0.73 for phosphorene), and a change of channel 0.41 eV, against 0.73 for predicting none. Beyond those, only the dichalcogenides of Mo and W, PtSe₂, InSe and GaSe were compared. The other properties, the metallic compounds and most of the other contacts weren't.", "properties": {"electron barrier": {"bar": "missed, with an error of 0.23 eV in a change of contact in spectra, against 0.20 for predicting no change, though it met the bar in devices and, over all the spectra, for a change of channel", "least_change_taken_as_resolved": "0.45 eV"}, "hole barrier": {"bar": "missed, with an error of 0.23 eV in a change of contact in spectra, against 0.20 for predicting no change, though it met the bar in devices and, over all the spectra, for a change of channel", "least_change_taken_as_resolved": "0.45 eV"}}, "failed": {"a barrier's change between two contacts, against spectra": "an error in a change of 0.23 eV, against a bar of 0.40 and 0.20 for predicting no change, though it beat that against devices"}}, "limits": "This is an ideal, clean and static contact to an undoped sheet, unlike a metal that is evaporated straight onto one. The free sheet's edges are moved rigidly, which leaves out the contact's screening of the gap and the mixing of their states. Barriers read from transistors can be far lower. Only pure Fe, Co and Ni have spin, and no charge density wave is looked for, though a contact's free top layer can relax into one. The sheet can shift one thin slab's work function by up to about 0.3 eV.", "caution": "Some of these results are doubtful; see the notes after them.", "definitions": "The electron barrier is the sheet's conduction edge less the Fermi level, and the hole barrier the Fermi level less its valence edge. The spacing is between the two facing planes of atoms. The work of separation parts the two without letting either relax.", "free_sheet": {"structure": "1T", "lattice_A": [3.633, 3.633], "ionisation_energy_eV": 6.946, "electron_affinity_eV": 4.893}, "values": {"electron_barrier_eV": 0.524, "hole_barrier_eV": 1.529, "work_function_of_slab_underside_eV": 3.926, "vacuum_level_change_on_adding_sheet_eV": 1.148, "rigid_work_of_separation_J_per_m2": 2.506, "spacing_between_outer_planes_A": 1.531}, "cells": [{"contact_thickness": "8 planes", "contact_strains": [0.0206, 0.0206], "area_A2": 137.18, "weight": 0.5, "values": {"electron_barrier_eV": 0.526, "hole_barrier_eV": 1.527, "work_function_of_slab_underside_eV": 3.896, "vacuum_level_change_on_adding_sheet_eV": 1.148, "rigid_work_of_separation_J_per_m2": 2.599, "spacing_between_outer_planes_A": 1.55}, "largest_force_eV_per_A": 0.039, "structure_from_learned_potential": {"cell_A": [[0.0, 12.586, 0.0], [-10.9, -6.293, 0.0], [0.0, 0.0, 24.929]], "symbols": ["Hf", "S", "S", "Hf", "S", "S", "Hf", "S", "S", "Hf", "S", "S", "Hf", "S", "S", "Hf", "S", "S", "Hf", "S", "S", "Hf", "S", "S", "Hf", "S", "S", "Hf", "S", "S", "Hf", "S", "S", "Hf", "S", "S", "Ta", "Ta", "Ta", "Ta", "Ta", "Ta", "Ta", "Ta", "Ta", "Ta", "Ta", "Ta", "Ta", "Ta", "Ta", "Ta", "Ta", "Ta", "Ta", "Ta", "Ta", "Ta", "Ta", "Ta", "Ta", "Ta", "Ta", "Ta", "Ta", "Ta", "Ta", "Ta", "Ta", "Ta", "Ta", "Ta", "Ta", "Ta", "Ta", "Ta", "Ta", "Ta", "Ta", "Ta", "Ta", "Ta", "Ta", "Ta", "Ta", "Ta", "Ta", "Ta", "Ta", "Ta", "Ta", "Ta"], "positions_A": [[-9.758, 7.381, 16.187], [-9.738, 9.468, 17.626], [-7.784, 8.284, 14.878], [-6.148, 7.464, 16.649], [-6.063, 9.701, 17.697], [-4.546, 8.229, 14.804], [-7.972, 10.531, 16.19], [-7.955, 12.589, 17.652], [-6.221, 11.663, 14.523], [-9.763, 13.607, 16.228], [-9.948, 15.648, 17.779], [-7.905, 14.852, 14.953], [-4.309, 10.539, 16.033], [-4.208, 12.593, 17.487], [-2.364, 11.461, 14.568], [-6.122, 13.632, 16.244], [-6.152, 15.594, 17.929], [-4.339, 15.012, 14.849], [-8.028, 16.751, 16.676], [-8.073, 18.986, 17.884], [-6.1, 17.806, 15.364], [-0.639, 10.479, 16.151], [-0.695, 12.573, 17.531], [1.398, 11.457, 14.797], [-2.415, 13.619, 16.013], [-2.298, 15.547, 17.717], [-0.602, 14.79, 14.548], [-4.227, 16.753, 16.758], [-4.198, 18.989, 17.913], [-2.723, 17.787, 14.979], [-0.651, 16.808, 16.217], [-0.687, 18.882, 17.646], [1.135, 17.845, 14.554], [-2.494, 19.965, 16.224], [-2.534, 22.115, 17.528], [-0.718, 20.908, 14.583], [-0.223, -0.01, 13.295], [-1.344, 4.424, 13.092], [-4.727, 0.73, 13.139], [-7.827, -2.556, 13.106], [-2.9, 9.135, 13.253], [-6.235, 5.395, 12.99], [-9.454, 1.725, 13.091], [-8.894, 4.519, 12.382], [-10.358, -3.696, 12.282], [-2.625, -0.874, 12.188], [-5.635, 8.121, 12.433], [-1.088, 7.207, 12.281], [-4.136, 3.535, 12.422], [-7.26, 0.044, 12.278], [-6.747, 2.697, 11.446], [-8.304, 7.192, 11.446], [-0.519, 9.889, 11.446], [-3.633, 6.293, 11.446], [-9.862, -0.899, 11.446], [-2.076, 1.798, 11.446], [-5.19, -1.798, 11.446], [-4.671, 0.899, 10.439], [-6.228, 5.394, 10.439], [-9.343, 1.798, 10.439], [-1.557, 4.495, 10.439], [-7.786, -2.697, 10.439], [0.0, 0.0, 10.439], [-3.114, 8.99, 10.439], [-2.595, -0.899, 9.559], [-4.152, 3.596, 9.559], [-7.266, 0.0, 9.559], [-10.381, -3.596, 9.559], [-5.709, 8.091, 9.559], [-8.824, 4.495, 9.559], [-1.038, 7.192, 9.559], [-0.519, 9.889, 8.455], [-2.076, 1.798, 8.455], [-5.19, -1.798, 8.455], [-8.304, 7.192, 8.455], [-3.633, 6.293, 8.455], [-6.747, 2.697, 8.455], [-9.862, -0.899, 8.455], [-9.343, 1.798, 7.728], [0.0, 12.586, 7.728], [-3.114, 8.99, 7.728], [-6.228, 5.394, 7.728], [-1.557, 4.495, 7.728], [-4.671, 0.899, 7.728], [-7.786, -2.697, 7.728], [-7.266, 0.0, 7.0], [-8.824, 4.495, 7.0], [-1.038, 7.192, 7.0], [-4.152, 3.596, 7.0], [-10.381, -3.596, 7.0], [-2.595, -0.899, 7.0], [-5.709, 8.091, 7.0]]}, "structure_after_dft": {"cell_A": [[0.0, 12.586, 0.0], [-10.9, -6.293, 0.0], [0.0, 0.0, 24.929]], "symbols": ["Hf", "S", "S", "Hf", "S", "S", "Hf", "S", "S", "Hf", "S", "S", "Hf", "S", "S", "Hf", "S", "S", "Hf", "S", "S", "Hf", "S", "S", "Hf", "S", "S", "Hf", "S", "S", "Hf", "S", "S", "Hf", "S", "S", "Ta", "Ta", "Ta", "Ta", "Ta", "Ta", "Ta", "Ta", "Ta", "Ta", "Ta", "Ta", "Ta", "Ta", "Ta", "Ta", "Ta", "Ta", "Ta", "Ta", "Ta", "Ta", "Ta", "Ta", "Ta", "Ta", "Ta", "Ta", "Ta", "Ta", "Ta", "Ta", "Ta", "Ta", "Ta", "Ta", "Ta", "Ta", "Ta", "Ta", "Ta", "Ta", "Ta", "Ta", "Ta", "Ta", "Ta", "Ta", "Ta", "Ta", "Ta", "Ta", "Ta", "Ta", "Ta", "Ta"], "positions_A": [[-9.762, 7.517, 15.962], [-9.69, 9.582, 17.447], [-7.62, 8.254, 14.866], [-6.066, 7.507, 16.742], [-5.911, 9.831, 17.538], [-4.509, 8.249, 14.796], [-7.81, 10.554, 16.137], [-7.922, 12.634, 17.508], [-6.268, 11.656, 14.403], [-9.712, 13.736, 16.187], [-9.856, 15.67, 17.829], [-7.887, 15.069, 14.983], [-4.178, 10.709, 15.641], [-4.144, 12.657, 17.248], [-1.967, 11.278, 14.495], [-6.086, 13.637, 16.026], [-6.101, 15.576, 17.903], [-4.39, 15.163, 14.771], [-7.921, 16.851, 16.766], [-8.073, 19.123, 17.854], [-6.06, 17.913, 15.425], [-0.53, 10.643, 16.332], [-0.69, 12.78, 17.4], [1.478, 11.498, 14.824], [-2.497, 13.577, 15.567], [-2.283, 15.53, 17.537], [-0.602, 14.904, 14.424], [-4.226, 16.801, 16.778], [-4.092, 19.042, 17.914], [-2.765, 17.859, 14.973], [-0.704, 16.826, 16.156], [-0.61, 18.914, 17.538], [1.153, 18.023, 14.197], [-2.393, 20.052, 16.115], [-2.531, 22.202, 17.39], [-0.62, 20.981, 14.541], [-0.139, 0.064, 13.303], [-1.344, 4.438, 13.148], [-4.758, 0.723, 13.199], [-7.836, -2.563, 13.155], [-2.845, 9.081, 13.224], [-6.221, 5.377, 13.032], [-9.4, 1.739, 13.161], [-8.855, 4.532, 12.395], [-10.308, -3.663, 12.263], [-2.658, -0.859, 12.28], [-5.625, 8.089, 12.454], [-1.06, 7.181, 12.304], [-4.16, 3.548, 12.403], [-7.287, 0.057, 12.288], [-6.747, 2.697, 11.456], [-8.304, 7.192, 11.456], [-0.519, 9.889, 11.456], [-3.633, 6.293, 11.456], [-9.862, -0.899, 11.456], [-2.076, 1.798, 11.456], [-5.19, -1.798, 11.456], [-4.671, 0.899, 10.5], [-6.228, 5.394, 10.5], [-9.343, 1.798, 10.5], [-1.557, 4.495, 10.5], [-7.786, -2.697, 10.5], [0.0, 0.0, 10.5], [-3.114, 8.99, 10.5], [-2.595, -0.899, 9.622], [-4.152, 3.596, 9.622], [-7.266, 0.0, 9.622], [-10.381, -3.596, 9.622], [-5.709, 8.091, 9.622], [-8.824, 4.495, 9.622], [-1.038, 7.192, 9.622], [-0.519, 9.889, 8.55], [-2.076, 1.798, 8.55], [-5.19, -1.798, 8.55], [-8.304, 7.192, 8.55], [-3.633, 6.293, 8.55], [-6.747, 2.697, 8.55], [-9.862, -0.899, 8.55], [-9.343, 1.798, 7.78], [0.0, 12.586, 7.78], [-3.114, 8.99, 7.78], [-6.228, 5.394, 7.78], [-1.557, 4.495, 7.78], [-4.671, 0.899, 7.78], [-7.786, -2.697, 7.78], [-7.266, 0.0, 7.085], [-8.824, 4.495, 7.085], [-1.038, 7.192, 7.085], [-4.152, 3.596, 7.085], [-10.381, -3.596, 7.085], [-2.595, -0.899, 7.085], [-5.709, 8.091, 7.085]]}}, {"contact_thickness": "9 planes", "contact_strains": [0.0206, 0.0206], "area_A2": 137.18, "weight": 0.5, "values": {"electron_barrier_eV": 0.523, "hole_barrier_eV": 1.531, "work_function_of_slab_underside_eV": 3.956, "vacuum_level_change_on_adding_sheet_eV": 1.147, "rigid_work_of_separation_J_per_m2": 2.413, "spacing_between_outer_planes_A": 1.512}, "largest_force_eV_per_A": 0.02, "structure_from_learned_potential": {"cell_A": [[0.0, 12.586, 0.0], [-10.9, -6.293, 0.0], [0.0, 0.0, 25.825]], "symbols": ["Hf", "S", "S", "Hf", "S", "S", "Hf", "S", "S", "Hf", "S", "S", "Hf", "S", "S", "Hf", "S", "S", "Hf", "S", "S", "Hf", "S", "S", "Hf", "S", "S", "Hf", "S", "S", "Hf", "S", "S", "Hf", "S", "S", "Ta", "Ta", "Ta", "Ta", "Ta", "Ta", "Ta", "Ta", "Ta", "Ta", "Ta", "Ta", "Ta", "Ta", "Ta", "Ta", "Ta", "Ta", "Ta", "Ta", "Ta", "Ta", "Ta", "Ta", "Ta", "Ta", "Ta", "Ta", "Ta", "Ta", "Ta", "Ta", "Ta", "Ta", "Ta", "Ta", "Ta", "Ta", "Ta", "Ta", "Ta", "Ta", "Ta", "Ta", "Ta", "Ta", "Ta", "Ta", "Ta", "Ta", "Ta", "Ta", "Ta", "Ta", "Ta", "Ta", "Ta", "Ta", "Ta", "Ta", "Ta", "Ta", "Ta"], "positions_A": [[-15.911, 1.598, 17.622], [-15.959, 3.836, 18.824], [-14.002, 2.698, 16.31], [-12.099, 1.601, 17.627], [-12.044, 3.825, 18.825], [-10.594, 2.637, 15.845], [-14.007, 4.902, 17.622], [-13.961, 7.151, 18.635], [-12.434, 5.66, 15.726], [-15.847, 7.955, 17.086], [-15.844, 10.037, 18.516], [-14.08, 9.049, 15.446], [-10.36, 4.807, 17.115], [-10.405, 6.958, 18.423], [-8.572, 5.756, 15.45], [-12.198, 7.973, 16.972], [-12.125, 10.034, 18.427], [-10.367, 9.0, 15.452], [-14.008, 11.079, 17.112], [-14.015, 13.022, 18.825], [-12.22, 12.441, 15.731], [-6.739, 4.772, 17.089], [-6.98, 6.804, 18.638], [-4.866, 6.069, 15.839], [-8.571, 7.926, 16.981], [-8.591, 9.983, 18.433], [-6.458, 8.872, 15.724], [-10.342, 11.085, 16.991], [-10.174, 13.025, 18.649], [-8.477, 12.17, 15.457], [-6.752, 11.09, 17.111], [-6.729, 13.202, 18.517], [-4.76, 11.975, 15.84], [-8.536, 14.249, 17.095], [-8.544, 16.319, 18.519], [-6.748, 15.282, 15.405], [0.184, 0.185, 14.197], [-1.48, 4.25, 14.201], [-4.726, 1.082, 14.03], [-8.045, -2.637, 14.209], [-3.118, 8.989, 13.927], [-6.35, 5.255, 14.028], [-9.152, 1.761, 14.03], [-8.896, 4.524, 13.184], [-10.383, -3.596, 13.045], [-2.529, -0.858, 13.321], [-5.778, 8.124, 13.319], [-1.031, 7.116, 13.32], [-4.089, 3.647, 13.184], [-7.252, -0.079, 13.188], [-6.747, 2.697, 12.369], [-8.304, 7.192, 12.369], [-0.519, 9.889, 12.369], [-3.633, 6.293, 12.369], [-9.862, -0.899, 12.369], [-2.076, 1.798, 12.369], [-5.19, -1.798, 12.369], [-4.671, 0.899, 11.381], [-6.228, 5.394, 11.381], [-9.343, 1.798, 11.381], [-1.557, 4.495, 11.381], [-7.786, -2.697, 11.381], [0.0, 0.0, 11.381], [-3.114, 8.99, 11.381], [-2.595, -0.899, 10.438], [-4.152, 3.596, 10.438], [-7.266, 0.0, 10.438], [-10.381, -3.596, 10.438], [-5.709, 8.091, 10.438], [-8.824, 4.495, 10.438], [-1.038, 7.192, 10.438], [-0.519, 9.889, 9.564], [-2.076, 1.798, 9.564], [-5.19, -1.798, 9.564], [-8.304, 7.192, 9.564], [-3.633, 6.293, 9.564], [-6.747, 2.697, 9.564], [-9.862, -0.899, 9.564], [-9.343, 1.798, 8.446], [0.0, 12.586, 8.446], [-3.114, 8.99, 8.446], [-6.228, 5.394, 8.446], [-1.557, 4.495, 8.446], [-4.671, 0.899, 8.446], [-7.786, -2.697, 8.446], [-7.266, 0.0, 7.732], [-8.824, 4.495, 7.732], [-1.038, 7.192, 7.732], [-4.152, 3.596, 7.732], [-10.381, -3.596, 7.732], [-2.595, -0.899, 7.732], [-5.709, 8.091, 7.732], [-5.19, -1.798, 7.0], [-6.747, 2.697, 7.0], [-9.862, -0.899, 7.0], [-2.076, 1.798, 7.0], [-8.304, 7.192, 7.0], [-0.519, 9.889, 7.0], [-3.633, 6.293, 7.0]]}, "structure_after_dft": {"cell_A": [[0.0, 12.586, 0.0], [-10.9, -6.293, 0.0], [0.0, 0.0, 25.825]], "symbols": ["Hf", "S", "S", "Hf", "S", "S", "Hf", "S", "S", "Hf", "S", "S", "Hf", "S", "S", "Hf", "S", "S", "Hf", "S", "S", "Hf", "S", "S", "Hf", "S", "S", "Hf", "S", "S", "Hf", "S", "S", "Hf", "S", "S", "Ta", "Ta", "Ta", "Ta", "Ta", "Ta", "Ta", "Ta", "Ta", "Ta", "Ta", "Ta", "Ta", "Ta", "Ta", "Ta", "Ta", "Ta", "Ta", "Ta", "Ta", "Ta", "Ta", "Ta", "Ta", "Ta", "Ta", "Ta", "Ta", "Ta", "Ta", "Ta", "Ta", "Ta", "Ta", "Ta", "Ta", "Ta", "Ta", "Ta", "Ta", "Ta", "Ta", "Ta", "Ta", "Ta", "Ta", "Ta", "Ta", "Ta", "Ta", "Ta", "Ta", "Ta", "Ta", "Ta", "Ta", "Ta", "Ta", "Ta", "Ta", "Ta", "Ta"], "positions_A": [[-15.9, 1.652, 17.637], [-16.004, 3.897, 18.76], [-14.016, 2.697, 16.31], [-12.168, 1.587, 17.636], [-11.982, 3.819, 18.76], [-10.704, 2.595, 15.813], [-13.977, 4.851, 17.636], [-13.948, 7.137, 18.6], [-12.454, 5.673, 15.687], [-15.742, 7.906, 17.028], [-15.884, 10.026, 18.336], [-14.038, 8.917, 15.354], [-10.314, 4.837, 16.901], [-10.396, 6.899, 18.364], [-8.489, 5.86, 15.354], [-12.135, 7.966, 16.932], [-12.185, 10.046, 18.362], [-10.382, 8.986, 15.372], [-14.012, 11.007, 16.902], [-14.059, 12.961, 18.76], [-12.218, 12.442, 15.687], [-6.763, 4.89, 17.028], [-6.994, 6.828, 18.601], [-4.859, 6.173, 15.813], [-8.621, 7.981, 16.932], [-8.566, 10.023, 18.363], [-6.474, 8.853, 15.688], [-10.391, 11.017, 16.93], [-10.203, 13.003, 18.598], [-8.616, 12.193, 15.354], [-6.82, 11.124, 16.903], [-6.734, 13.237, 18.337], [-4.684, 11.909, 15.814], [-8.641, 14.174, 17.027], [-8.528, 16.292, 18.336], [-6.749, 15.282, 15.096], [0.219, 0.22, 14.228], [-1.48, 4.198, 14.224], [-4.739, 1.047, 14.036], [-8.081, -2.615, 14.223], [-3.114, 8.991, 13.916], [-6.324, 5.26, 14.036], [-9.18, 1.783, 14.036], [-8.904, 4.511, 13.217], [-10.38, -3.595, 13.016], [-2.525, -0.879, 13.31], [-5.761, 8.142, 13.311], [-1.057, 7.122, 13.311], [-4.099, 3.658, 13.216], [-7.24, -0.077, 13.216], [-6.747, 2.697, 12.375], [-8.304, 7.192, 12.375], [-0.519, 9.889, 12.375], [-3.633, 6.293, 12.375], [-9.862, -0.899, 12.375], [-2.076, 1.798, 12.375], [-5.19, -1.798, 12.375], [-4.671, 0.899, 11.388], [-6.228, 5.394, 11.388], [-9.343, 1.798, 11.388], [-1.557, 4.495, 11.388], [-7.786, -2.697, 11.388], [0.0, 0.0, 11.388], [-3.114, 8.99, 11.388], [-2.595, -0.899, 10.484], [-4.152, 3.596, 10.484], [-7.266, 0.0, 10.484], [-10.381, -3.596, 10.484], [-5.709, 8.091, 10.484], [-8.824, 4.495, 10.484], [-1.038, 7.192, 10.484], [-0.519, 9.889, 9.63], [-2.076, 1.798, 9.63], [-5.19, -1.798, 9.63], [-8.304, 7.192, 9.63], [-3.633, 6.293, 9.63], [-6.747, 2.697, 9.63], [-9.862, -0.899, 9.63], [-9.343, 1.798, 8.541], [0.0, 12.586, 8.541], [-3.114, 8.99, 8.541], [-6.228, 5.394, 8.541], [-1.557, 4.495, 8.541], [-4.671, 0.899, 8.541], [-7.786, -2.697, 8.541], [-7.266, 0.0, 7.79], [-8.824, 4.495, 7.79], [-1.038, 7.192, 7.79], [-4.152, 3.596, 7.79], [-10.381, -3.596, 7.79], [-2.595, -0.899, 7.79], [-5.709, 8.091, 7.79], [-5.19, -1.798, 7.084], [-6.747, 2.697, 7.084], [-9.862, -0.899, 7.084], [-2.076, 1.798, 7.084], [-8.304, 7.192, 7.084], [-0.519, 9.889, 7.084], [-3.633, 6.293, 7.084]]}}], "notes_on_the_results": {"notes": ["in the first cell, the atoms of the sheet's lowest plane lie from 1.02 to 2.25 Å over the contact's top plane, and the barriers are means over places that differ by up to 0.44 eV", "in the second cell, the atoms of the sheet's lowest plane lie from 1.00 to 2.21 Å over the contact's top plane, and the barriers are means over places that differ by up to 0.28 eV", "a bond in the sheet has changed by over 10%, so the barriers only say where the free sheet's edges would lie"]}, "run_times": ["starting structure from the learned potential PET-MAD, 2 runs (92 to 99 atoms): 90 to 112 s each on 16 vCPUs (AMD EPYC).", "r²SCAN+rVV10 relaxation in our DFT code (92 atoms): 2,020 s on 16 vCPUs (AMD EPYC).", "r²SCAN+rVV10 single point in our DFT code, 2 runs (92 to 99 atoms): 135 to 209 s each on 60 vCPUs (AMD EPYC, Intel Xeon).", "r²SCAN+rVV10 single points on the whole and its two parts in our DFT code (92 atoms): 424 s on 16 vCPUs (AMD EPYC).", "r²SCAN+rVV10 relaxation in our DFT code (99 atoms): 641 s on 60 vCPUs (AMD EPYC).", "r²SCAN+rVV10 single points on the whole and its two parts in our DFT code (99 atoms): 182 s on 60 vCPUs (AMD EPYC)."]}